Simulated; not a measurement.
{"formula": "BaMg2Ge", "space_group": "P4/nmm", "property": "optical response and colour of a metal", "method": {"name": "r²SCAN", "program": "dft", "known_error": "In our tests on 21 metals, its reflectance near 633 nm missed the measured one by 4 percentage points in the median, but by 19 to 28 in copper, TiN and AuAl₂, and in an earlier test by 38 in VN."}, "notes": ["The spectrum is that of independent particles, without local fields or spin–orbit coupling. The free electrons' damping isn't calculated, but taken as 0.1 eV. The transitions between bands are smeared by 0.1 eV, and their lifetimes, which would smooth peaks and dips, are left out.", "A reflectance is a flat surface's at normal incidence, and the colour is that of its mirror reflection in daylight. They and ε are means over polarisations. The film is free-standing and has that mean ε, and the sunlight is AM1.5G. The sphere is far smaller than the wavelength, and a value for a range is a mean over photon energy.", "The lowest plasmon is taken as the first energy at which ε₁ rises through zero with an ε₂ under 2, or under 5 if that zero is sharp. The strongest peak of energy loss can lie far higher. Over 8 eV ε₁ often grazes zero, so the plasmon can be many eV wide, and another zero could have counted. Its energy hasn't been tested against measurement."], "values": {"unscreened_plasma_energy_of_free_electrons_eV": 2.59, "least_unscreened_plasma_energy_over_polarisations_eV": 1.06, "polarisation_of_plasmon_and_onset": "across c", "lowest_plasmon_eV": 10.96, "interband_onset_eV": null, "reflectance_percent": {"450 nm": 52, "550 nm": 51, "633 nm": 47, "650 nm": 47}, "permittivity_at_633_nm": {"ε1": 6.1, "ε2": 23}, "interband_ε2": {"0.5 eV": 13, "0.75 eV": 18, "1 eV": 11, "1.25 eV": 13, "1.5 eV": 17, "2 eV": 22, "3 eV": 14, "5 eV": 4.8}, "colour_CIELAB": {"L*": 76, "a*": -1, "b*": -2, "C*": 3}, "sunlight_absorbed_by_an_opaque_piece_percent": 50, "daylight_through_a_10_nm_film_percent": 22, "width_of_hyperbolic_range_eV": 0.07, "absorption_of_a_small_sphere_in_water_um2_per_um3": {"400 to 700 nm": 13, "700 to 1350 nm": 5.8}, "mean_interband_ε2_from_800_to_2500_nm": 14}, "structure": {"origin_choice": 2, "cell": {"a": 4.611, "c": 10.766}, "sites": [["Ba", "2c", 0.25, 0.25, 0.2535], ["Mg", "2a", 0.75, 0.25, 0], ["Mg", "2c", 0.25, 0.25, 0.5774], ["Ge", "2c", 0.25, 0.25, 0.8505]], "relaxed_in": "r²SCAN", "starting_structure": "a calculated one from the Alexandria database"}, "ground_state": {"method": "r²SCAN", "program": "dft", "energy_above_hull_meV_per_atom": 91, "magnetic_order": "none"}, "notes_on_the_results": {"notes": ["The free electrons' plasma energy is 2.59 eV (3.1 across c and 1.1 along c). The plasmon is given for light polarised across c, where the crystal conducts best. That polarisation's ε₁ first rises through zero at 0.55 eV, but with an ε₂ of 27 that is too damped to count as a plasmon. The lowest zero that is sharp, or has little loss, is the plasmon at 10.96 eV.", "Up to 8 eV, the mean ε₂ of the transitions between bands has local peaks of 20 at 0.7 eV and 23 at 1.9 eV. For light polarised across c, the ε₂ of the transitions between bands is already over 1 at 0.3 eV, the lowest energy that is looked at, so no onset is given. A clear window, in which it stays under 1 just above the plasmon, is looked for only where the plasmon lies under 5 eV.", "At 633 nm, by axis, ε is 7.4 + 11i across c and 3.7 + 45i along c. Depending on the polarisation, it reflects 39% across c and 65% along c, a contrast of 26 points.", "The absorption of a small sphere of it in water has no strong, clear peak between 0.5 and 5 eV, but rises to 111 μm² per μm³ by 5 eV. The sphere's plasmon needs ε₁ near −3.5 and a small ε₂.", "From 0.3 eV, the lowest energy that is looked at, to 0.37 eV the crystal is hyperbolic: ε₁ is negative for one polarisation and positive for another, and in both larger in size than ε₂. The loss matters least at 0.30 eV, where ε is −61 + 38i across c and 14 + 4.2i along c. Its upper end is set by the negative ε₁, and just beyond it ε is −27 + 27i across c."]}, "run_times": {"this_property": ["r²SCAN single point with independent-particle optics (8 atoms, 256 k-points, 128-point k-mesh for the optics, 119 bands, k·p interpolation between the k-points): 71 s on 4 vCPUs (Intel Xeon)."]}}